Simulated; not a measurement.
{"material": "amorphous SiO₂/largely crystalline HfO₂ with an oxide layer of 75% Lu and 25% Ga", "family": "dipole layers between amorphous silica and largely crystalline hafnia", "design": {"dopant": "Ga", "codopant": "Lu", "share": 75}, "added_cations_1e14_per_cm2": {"Ga": 1.81, "Lu": 5.44}, "method": "Learned potentials made this structure. NEP89 quenched the two films, and PET-MAD relaxed them, and then, with every mass set to 25 u, melted the middle of the stack at 5000 K, held it at 3200 K for 4.5 ps, cooled it to 1400 K in 9 ps and then to 100 K, and relaxed it. r²SCAN at 500 eV (PAW, Γ point, dipole correction) then relaxed it for up to 12 steps, towards 0.12 eV/Å. Atoms tagged 0 stayed where the potentials put them, and those tagged 2 moved as one body. The undoped stacks' and crystalline oxides' values were calculated beforehand in the DFT code, with the same PAW files. A threshold shift is the vacuum step of a blank, which is the same stack with a layer of HfO₂, less this stack's.", "check_against_measurements": "This method missed its check: for six elements, differences between mean shifts were 0.32 V off, where 0.25 was allowed and predicting no change gives 0.44. That supports a large change's direction, and not its size. The other quantities are unchecked. No measured shift was compared for Ga. No measured shift was compared for Lu.", "limits": "There is no silicon channel, gate metal or fixed charge, and the layer was put at the interface by hand. The potentials have no explicit long-range electrostatics. PET-MAD's energies favour large dipoles more than r²SCAN's do, so it probably exaggerates differences between layers. The slab's free faces can set its gap. The melt's height is fixed by an assumed volume for each oxide, which the added thickness mostly repeats.", "note": "This is one small glass. Its step scatters from glass to glass by 0.6 to 1.2 V, depending on the layer, so only the mean of many is a prediction. A state's shares are as the DFT code divides it among the atoms, and another division would give other shares.", "zero_of_the_shifts": "The blank only adds HfO₂ to HfO₂, which should shift nothing, yet its vacuum step lies 0.26 ± 0.05 V from that of the stack with no layer, for an unknown cause. So the zero of these shifts is unsure by about that much, and those from the blank were mostly more negative than the measured ones. This layer's mean shift is negative from the blank and positive from the stack with no layer, so the calculation doesn't show which way it moves a threshold.", "threshold_shift_of_all_cells_V": {"mean": -0.138, "standard_error": 0.07, "cells": 128, "mean_from_the_stack_with_no_layer": 0.127}, "r2SCAN": {"vacuum_step_hafnia_less_silica_eV": -0.324, "slab_gap_eV": 4.314, "highest_filled_state_shares": {"Si": 0.0, "O": 0.96, "Hf": 0.04, "Lu": 0.0, "Ga": 0.0}, "lowest_empty_state_shares": {"Si": 0.02, "O": 0.47, "Hf": 0.45, "Lu": 0.06, "Ga": 0.0}, "threshold_shift_V": -0.637, "largest_force_left_eV_per_angstrom": 0.071, "dopants": {"Ga": {"effective_coordination_number": 4.56, "oxygen_bond_angstrom": 1.901, "share_of_its_oxygens_on_Si": 0.22, "share_of_its_oxygens_on_Hf": 0.78}, "Lu": {"effective_coordination_number": 5.35, "oxygen_bond_angstrom": 2.219, "share_of_its_oxygens_on_Si": 0.36, "share_of_its_oxygens_on_Hf": 0.6}}, "Si_O_Si_bridges": 42, "oxygens_on_one_Si": 12, "O_O_bonds": 0}, "structure_from_the_learned_potentials": {"cell_angstrom": [10.5, 10.5, 29.0], "elements": "Si O Si O O Si Si O Si O O O O Si O Si O O O O Si O Si O O Si Si Si O O O O Si O O Si O O O Si O O O Si O Si O O O O O O O Si Si O O O O O O O Si Si Si O Si O O Si O O Hf Hf Hf Hf Hf O O O Hf Hf O Hf Hf O O O O O O Hf O O O O O O Hf Hf O Hf O O O O O O Hf O O O Hf O Hf O Hf Hf O O O O O Hf O Hf O O O O O Hf Hf O Hf Hf O O O O O O O O Lu Lu O Lu O O O O O O Lu O O O Ga Lu Lu Ga O O", "tags": "11110010100100000000010111100001010100101010001010110011000111111111001122212222211122112112121211111212111212122212112122121212122112212111212211111111111111111111", "positions_angstrom": [[7.305, 4.814, 9.145], [2.439, 3.071, 11.468], [2.812, 1.608, 10.938], [4.538, 9.334, 13.619], [0.617, 8.298, 5.791], [5.634, 7.336, 8.472], [8.416, 7.832, 12.858], [6.863, 6.361, 8.922], [9.073, 10.264, 11.344], [8.092, 10.269, 7.868], [0.619, 5.64, 5.927], [4.786, 7.928, 9.708], [3.835, 1.949, 5.301], [0.667, 4.243, 6.757], [4.625, 6.351, 7.646], [8.202, 0.136, 6.273], [4.425, 3.103, 7.542], [7.179, 9.641, 5.461], [0.771, 4.534, 8.356], [8.822, 2.155, 8.502], [4.677, 1.736, 8.381], [6.347, 4.041, 10.2], [8.435, 2.931, 7.135], [2.224, 8.751, 9.869], [0.63, 4.326, 15.216], [3.308, 7.629, 10.31], [6.07, 3.936, 11.835], [1.352, 7.004, 6.387], [7.817, 1.752, 6.15], [5.42, 7.312, 5.3], [9.778, 3.491, 6.435], [10.247, 9.641, 10.406], [3.579, 0.453, 5.944], [10.384, 9.44, 17.194], [2.006, 3.444, 6.324], [3.153, 10.208, 13.601], [9.753, 10.49, 5.793], [1.272, 7.04, 8.021], [3.415, 7.334, 11.859], [5.799, 8.831, 5.866], [3.502, 0.798, 14.813], [2.869, 7.014, 5.839], [3.217, 0.604, 12.207], [7.788, 0.97, 8.916], [6.238, 1.427, 8.705], [0.658, 9.84, 6.289], [8.778, 4.878, 9.833], [2.009, 0.063, 5.734], [0.498, 6.015, 10.508], [0.725, 9.852, 7.898], [8.061, 0.647, 10.452], [9.592, 0.652, 12.608], [3.978, 0.544, 7.522], [3.627, 3.347, 6.147], [8.85, 4.189, 13.444], [1.655, 0.822, 10.054], [5.976, 8.555, 7.459], [4.214, 4.76, 5.548], [7.401, 4.099, 7.658], [9.984, 4.479, 12.29], [8.099, 9.148, 11.974], [4.018, 1.764, 9.85], [9.566, 5.5, 11.09], [1.314, 5.867, 9.118], [9.116, 1.122, 14.093], [7.468, 4.254, 12.613], [1.105, 9.9, 9.513], [0.593, 5.469, 17.571], [4.566, 9.791, 5.383], [4.319, 6.324, 6.043], [5.603, 2.492, 12.338], [2.818, 6.061, 9.778], [6.788, 4.395, 22.169], [9.376, 2.642, 23.267], [4.126, 9.644, 23.26], [2.516, 4.305, 18.427], [9.378, 9.641, 23.265], [8.229, 0.895, 23.693], [5.379, 6.142, 21.684], [2.658, 6.144, 21.88], [1.542, 4.395, 22.171], [4.653, 6.55, 19.634], [8.6, 6.639, 19.143], [8.38, 2.375, 19.416], [9.375, 6.14, 23.266], [5.42, 4.397, 23.644], [6.299, 7.906, 20.056], [7.813, 4.84, 16.862], [0.169, 7.896, 23.633], [10.169, 0.534, 15.207], [6.907, 4.095, 20.074], [1.542, 7.895, 22.163], [4.084, 4.383, 19.775], [8.228, 4.395, 23.695], [2.943, 5.869, 13.904], [0.169, 4.39, 23.641], [1.756, 9.49, 13.872], [0.362, 7.847, 19.289], [1.915, 5.729, 15.55], [0.26, 1.041, 17.535], [6.825, 1.08, 20.111], [6.791, 7.889, 22.165], [2.165, 0.111, 17.421], [2.655, 2.646, 21.883], [4.027, 8.5, 19.061], [7.564, 9.822, 18.27], [5.738, 5.876, 15.196], [0.131, 2.637, 21.685], [3.852, 1.054, 16.869], [7.91, 6.14, 21.873], [1.581, 7.698, 16.051], [5.376, 2.652, 21.684], [6.792, 0.894, 22.165], [2.655, 9.645, 21.872], [8.905, 8.391, 18.134], [5.418, 0.896, 23.632], [5.187, 2.636, 19.582], [5.636, 9.76, 19.339], [8.229, 7.887, 23.693], [1.314, 4.435, 20.074], [7.904, 2.646, 21.878], [2.979, 7.898, 23.69], [9.915, 1.084, 19.298], [4.126, 2.646, 23.27], [5.752, 5.812, 18.182], [1.54, 0.894, 22.166], [9.014, 2.144, 17.117], [2.978, 0.893, 23.691], [8.77, 6.72, 11.735], [0.128, 9.646, 21.68], [5.419, 7.895, 23.636], [0.325, 9.021, 15.132], [9.821, 4.073, 16.692], [2.978, 4.398, 23.7], [4.127, 6.145, 23.269], [10.482, 5.866, 19.528], [5.378, 9.64, 21.677], [9.275, 4.149, 18.95], [2.754, 6.376, 18.8], [3.334, 4.939, 16.601], [0.134, 6.14, 21.686], [6.679, 2.562, 18.114], [0.169, 0.889, 23.639], [7.902, 9.642, 21.883], [5.564, 1.081, 13.806], [2.059, 8.376, 18.112], [5.323, 10.327, 17.22], [7.137, 0.941, 16.704], [3.977, 2.848, 17.795], [7.117, 7.421, 13.705], [8.415, 7.633, 16.422], [9.1, 2.746, 14.156], [4.996, 5.12, 12.178], [7.609, 0.626, 14.511], [5.468, 4.265, 16.549], [4.307, 0.855, 19.419], [5.569, 2.142, 15.674], [1.095, 2.859, 17.531], [7.485, 5.25, 18.686], [2.877, 5.06, 11.942], [4.903, 7.055, 13.514], [7.518, 6.362, 15.41], [8.828, 5.252, 14.645], [9.677, 8.132, 13.835]]}, "structure_after_r2SCAN": {"cell_angstrom": [10.5, 10.5, 29.0], "elements": "Si O Si O O Si Si O Si O O O O Si O Si O O O O Si O Si O O Si Si Si O O O O Si O O Si O O O Si O O O Si O Si O O O O O O O Si Si O O O O O O O Si Si Si O Si O O Si O O Hf Hf Hf Hf Hf O O O Hf Hf O Hf Hf O O O O O O Hf O O O O O O Hf Hf O Hf O O O O O O Hf O O O Hf O Hf O Hf Hf O O O O O Hf O Hf O O O O O Hf Hf O Hf Hf O O O O O O O O Lu Lu O Lu O O O O O O Lu O O O Ga Lu Lu Ga O O", "tags": "11110010100100000000010111100001010100101010001010110011000111111111001122212222211122112112121211111212111212122212112122121212122112212111212211111111111111111111", "positions_angstrom": [[7.301, 4.812, 9.131], [2.354, 2.996, 11.442], [2.775, 1.564, 10.887], [4.447, 9.219, 13.507], [0.617, 8.298, 5.791], [5.634, 7.336, 8.472], [8.324, 7.736, 12.8], [6.863, 6.361, 8.922], [9.043, 10.171, 11.294], [8.092, 10.269, 7.868], [0.619, 5.64, 5.927], [4.786, 7.928, 9.706], [3.835, 1.949, 5.301], [0.667, 4.243, 6.757], [4.625, 6.351, 7.646], [8.202, 0.136, 6.273], [4.425, 3.103, 7.542], [7.179, 9.641, 5.461], [0.771, 4.534, 8.356], [8.822, 2.155, 8.502], [4.677, 1.736, 8.381], [6.331, 4.016, 10.141], [8.435, 2.931, 7.135], [2.224, 8.735, 9.817], [0.485, 4.035, 15.008], [3.295, 7.612, 10.268], [5.999, 3.904, 11.761], [1.352, 7.004, 6.387], [7.817, 1.752, 6.15], [5.42, 7.312, 5.3], [9.778, 3.491, 6.435], [10.232, 9.565, 10.368], [3.579, 0.453, 5.944], [10.074, 9.228, 16.991], [2.006, 3.444, 6.324], [3.05, 10.074, 13.454], [9.753, 10.49, 5.793], [1.272, 7.04, 8.021], [3.321, 7.294, 11.806], [5.799, 8.831, 5.866], [3.303, 0.643, 14.674], [2.869, 7.014, 5.839], [3.242, 0.516, 12.09], [7.788, 0.97, 8.916], [6.238, 1.427, 8.705], [0.658, 9.84, 6.289], [8.791, 4.865, 9.775], [2.009, 0.063, 5.734], [0.553, 5.91, 10.531], [0.725, 9.852, 7.898], [8.045, 0.598, 10.433], [9.563, 0.572, 12.537], [3.978, 0.544, 7.522], [3.627, 3.347, 6.147], [8.771, 4.095, 13.359], [1.612, 0.802, 10.009], [5.976, 8.555, 7.459], [4.214, 4.76, 5.548], [7.401, 4.099, 7.658], [9.917, 4.324, 12.209], [8.057, 9.043, 11.88], [3.985, 1.771, 9.823], [9.578, 5.416, 11.058], [1.327, 5.856, 9.103], [9.009, 1.016, 13.999], [7.386, 4.238, 12.546], [1.087, 9.869, 9.498], [0.301, 5.265, 17.314], [4.566, 9.791, 5.383], [4.319, 6.324, 6.043], [5.546, 2.45, 12.228], [2.843, 6.046, 9.699], [6.403, 4.162, 21.917], [8.99, 2.409, 23.015], [3.74, 9.411, 23.008], [2.244, 4.079, 18.199], [8.992, 9.408, 23.013], [7.844, 0.662, 23.441], [4.994, 5.91, 21.432], [2.272, 5.911, 21.628], [1.156, 4.162, 21.919], [4.369, 6.308, 19.376], [8.311, 6.396, 18.919], [8.109, 2.135, 19.218], [8.99, 5.907, 23.014], [5.034, 4.164, 23.392], [6.011, 7.675, 19.796], [7.569, 4.576, 16.618], [-0.216, 7.664, 23.381], [10.102, 0.466, 15.084], [6.577, 3.862, 19.828], [1.157, 7.662, 21.911], [3.779, 4.152, 19.556], [7.842, 4.162, 23.443], [2.768, 5.76, 13.78], [-0.217, 4.157, 23.389], [1.646, 9.343, 13.614], [0.103, 7.61, 19.116], [1.665, 5.528, 15.368], [-0.005, 0.82, 17.358], [6.463, 0.861, 19.869], [6.406, 7.657, 21.913], [1.882, -0.163, 17.121], [2.269, 2.414, 21.631], [3.759, 8.272, 18.814], [7.305, 9.647, 18.107], [5.554, 5.653, 14.994], [-0.255, 2.404, 21.433], [3.606, 0.799, 16.738], [7.524, 5.908, 21.621], [1.4, 7.522, 15.866], [4.991, 2.42, 21.432], [6.407, 0.662, 21.913], [2.269, 9.412, 21.62], [8.615, 8.192, 17.976], [5.033, 0.663, 23.38], [4.903, 2.422, 19.324], [5.366, 9.526, 19.075], [7.843, 7.654, 23.441], [1.004, 4.206, 19.819], [7.519, 2.413, 21.626], [2.593, 7.665, 23.438], [9.65, 0.855, 19.122], [3.74, 2.413, 23.018], [5.476, 5.543, 17.947], [1.154, 0.661, 21.914], [8.757, 1.892, 16.933], [2.593, 0.66, 23.439], [8.824, 6.65, 11.709], [-0.258, 9.413, 21.428], [5.034, 7.662, 23.384], [0.282, 8.953, 14.992], [9.604, 3.819, 16.448], [2.593, 4.165, 23.448], [3.742, 5.912, 23.017], [10.179, 5.635, 19.291], [4.992, 9.407, 21.425], [8.974, 3.905, 18.736], [2.482, 6.142, 18.536], [3.082, 4.726, 16.377], [-0.251, 5.907, 21.434], [6.411, 2.338, 17.882], [-0.217, 0.657, 23.387], [7.516, 9.409, 21.631], [5.424, 0.94, 13.605], [1.798, 8.137, 17.926], [5.089, 10.048, 16.952], [6.901, 0.709, 16.502], [3.727, 2.652, 17.538], [6.989, 7.269, 13.549], [7.992, 7.442, 16.341], [8.901, 2.643, 14.091], [4.895, 5.063, 12.063], [7.508, 0.464, 14.338], [5.206, 4.008, 16.305], [3.996, 0.629, 19.022], [5.399, 1.934, 15.46], [0.83, 2.634, 17.347], [7.214, 4.997, 18.44], [2.754, 5.003, 11.842], [4.776, 6.948, 13.433], [7.319, 6.121, 15.287], [8.781, 5.185, 14.542], [9.522, 8.067, 13.839]]}, "run_times": ["melt and quench of 2 cells with the learned potential PET-MAD, 64 runs (164 atoms): 2,304 to 6,166 s each on 4 vCPUs (AMD EPYC, Intel Xeon).", "r²SCAN relaxation, 128 runs (164 atoms): 111 to 1,505 s each on 16 vCPUs (AMD EPYC, Intel Xeon).", "HSE06 single point, 4 runs (164 atoms): 470 to 1,416 s each on 16 vCPUs (AMD EPYC, Intel Xeon)."]}